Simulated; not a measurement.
{"material": "amorphous SiTiO₄ on 4H-SiC", "family": "amorphous insulators on GaN and silicon carbide", "design": {"channel": "4H-SiC", "host": "Si", "guest": "Ti", "share": 0.5, "nitrogen": 0}, "what": "one periodic stack of amorphous SiTiO₄ and 4H-SiC(0001), with two interfaces", "formula": "Ti17C120H24O80Si137", "method": "Quenched from the melt with the learned potential PET-MAD, and partly relaxed in r²SCAN with the channel's inner planes held. The barriers use this stack's line-up, HSE06 edges for the channel, and dielectric-dependent PBE0 edges for the vibrating glass. The channel is two mirrored halves, whose backs are capped with hydrogen and face each other across a gap.", "check_against_measurements": {"summary": "Barriers for holes were compared with 18 photoemission values from three groups, mostly of simple oxides on GaN. A change of insulator within one group's values was 0.63 eV off, against 1.03 eV for predicting no change, but among the metal oxides alone it was hardly better than predicting no change. Barriers for electrons failed the same check (1.6 eV off, no better than no change), and oxynitrides, the interface's own dipole and the other properties are unchecked.", "properties": {"barrier for holes": {"bar": "missed, with an error in a change of 0.63 eV, where 0.5 was allowed and predicting no change gives 1.03", "least_change_taken_as_resolved": "0.65 eV"}}, "failed": {"barrier for electrons": "an error in a change of 1.63 eV, against a bar of 0.50 and 1.60 for predicting no change"}}, "caveats": ["The hybrid's gaps of these glasses can miss those of real films by about 2 eV either way. Silica's is 9.9 eV against a measured 8.9 (Afanas'ev and Stesmans, 2000), and MgO's barriers on GaN are 2.3 eV for holes and 0.1 for electrons, against a measured 1.2 and 2.8 (Supardan and colleagues, 2019)."], "caution": "Some of these results are doubtful; see the notes after them.", "against_photoemission": "This very pair wasn't compared. In the check's SiO₂ on 4H-SiC, the insulator's conduction edge over the channel's valence edge is 0.13 eV above one group's measured value, and the barrier for holes is 0.88 eV above one group's measured value. This design may miss by another amount.", "quench_ps": 13.8, "barriers_ev": {"electrons": 1.106, "holes": 2.334}, "r2scan_gap_at_one_k_point_ev": 2.076, "largest_force_left_ev_angstrom": 0.229, "structure_from_learned_potential": {"lattice_angstrom": [[9.228, 5.328, 0.0], [-9.228, 5.328, 0.0], [0.0, 0.0, 46.037]], "sites_fractional": [["Si", 0.0028, 0.5079, 0.5979], ["Si", 0.1711, 0.8413, 0.5947], ["Si", 0.0043, 0.0084, 0.5961], ["Si", 0.1685, 0.3365, 0.5946], ["Si", 0.3386, 0.6703, 0.596], ["Si", 0.3355, 0.1726, 0.5959], ["Si", 0.5002, 0.5002, 0.5949], ["Si", 0.6709, 0.8398, 0.596], ["Si", 0.5066, 0.0094, 0.5958], ["Si", 0.6693, 0.3392, 0.5926], ["Si", 0.8347, 0.6716, 0.5952], ["Si", 0.8349, 0.1737, 0.5945], ["C", 0.1704, 0.6716, 0.583], ["C", 0.3391, 0.0071, 0.582], ["C", 0.1691, 0.1705, 0.5811], ["C", 0.335, 0.5031, 0.5815], ["C", 0.5038, 0.8397, 0.5828], ["C", 0.501, 0.3359, 0.5808], ["C", 0.6668, 0.6707, 0.5823], ["C", 0.8367, 0.0062, 0.5823], ["C", 0.6699, 0.1715, 0.5801], ["C", 0.8376, 0.5066, 0.5817], ["C", 0.0016, 0.8393, 0.582], ["C", 0.0021, 0.3399, 0.5825], ["Si", 0.1671, 0.667, 0.5413], ["Si", 0.3347, 0.0015, 0.5408], ["Si", 0.167, 0.167, 0.5405], ["Si", 0.3335, 0.5004, 0.5406], ["Si", 0.5005, 0.8345, 0.5411], ["Si", 0.4995, 0.3333, 0.5402], ["Si", 0.6664, 0.6673, 0.5409], ["Si", 0.834, 0.0011, 0.5408], ["Si", 0.6669, 0.1669, 0.5399], ["Si", 0.8347, 0.5014, 0.5406], ["Si", 0.0001, 0.8345, 0.5408], ["Si", 0.0002, 0.3347, 0.5409], ["C", 0.1667, 0.5, 0.527], ["C", 0.3333, 0.8333, 0.527], ["C", 0.1667, 1.0, 0.527], ["C", 0.3333, 0.3333, 0.527], ["C", 0.5, 0.6667, 0.527], ["C", 0.5, 0.1667, 0.527], ["C", 0.6667, 0.5, 0.527], ["C", 0.8333, 0.8333, 0.527], ["C", 0.6667, 1.0, 0.527], ["C", 0.8333, 0.3333, 0.527], ["C", 0.0, 0.6667, 0.527], ["C", 0.0, 0.1667, 0.527], ["Si", 0.1667, 0.5, 0.4859], ["Si", 0.3333, 0.8333, 0.4859], ["Si", 0.1667, 1.0, 0.4859], ["Si", 0.3333, 0.3333, 0.4859], ["Si", 0.5, 0.6667, 0.4859], ["Si", 0.5, 0.1667, 0.4859], ["Si", 0.6667, 0.5, 0.4859], ["Si", 0.8333, 0.8333, 0.4859], ["Si", 0.6667, 1.0, 0.4859], ["Si", 0.8333, 0.3333, 0.4859], ["Si", 0.0, 0.6667, 0.4859], ["Si", 0.0, 0.1667, 0.4859], ["C", 0.1667, 0.6667, 0.4722], ["C", 0.3333, 0.0, 0.4722], ["C", 0.1667, 0.1667, 0.4722], ["C", 0.3333, 0.5, 0.4722], ["C", 0.5, 0.8333, 0.4722], ["C", 0.5, 0.3333, 0.4722], ["C", 0.6667, 0.6667, 0.4722], ["C", 0.8333, 0.0, 0.4722], ["C", 0.6667, 0.1667, 0.4722], ["C", 0.8333, 0.5, 0.4722], ["C", 0.0, 0.8333, 0.4722], ["C", 0.0, 0.3333, 0.4722], ["Si", 0.1667, 0.6667, 0.4312], ["Si", 0.3333, 0.0, 0.4312], ["Si", 0.1667, 0.1667, 0.4312], ["Si", 0.3333, 0.5, 0.4312], ["Si", 0.5, 0.8333, 0.4312], ["Si", 0.5, 0.3333, 0.4312], ["Si", 0.6667, 0.6667, 0.4312], ["Si", 0.8333, 0.0, 0.4312], ["Si", 0.6667, 0.1667, 0.4312], ["Si", 0.8333, 0.5, 0.4312], ["Si", 0.0, 0.8333, 0.4312], ["Si", 0.0, 0.3333, 0.4312], ["C", 1.0, 0.5, 0.4176], ["C", 0.1667, 0.8333, 0.4176], ["C", 0.0, 0.0, 0.4176], ["C", 0.1667, 0.3333, 0.4176], ["C", 0.3333, 0.6667, 0.4176], ["C", 0.3333, 0.1667, 0.4176], ["C", 0.5, 0.5, 0.4176], ["C", 0.6667, 0.8333, 0.4176], ["C", 0.5, 1.0, 0.4176], ["C", 0.6667, 0.3333, 0.4176], ["C", 0.8333, 0.6667, 0.4176], ["C", 0.8333, 0.1667, 0.4176], ["Si", 1.0, 0.5, 0.3765], ["Si", 0.1667, 0.8333, 0.3765], ["Si", 0.0, 0.0, 0.3765], ["Si", 0.1667, 0.3333, 0.3765], ["Si", 0.3333, 0.6667, 0.3765], ["Si", 0.3333, 0.1667, 0.3765], ["Si", 0.5, 0.5, 0.3765], ["Si", 0.6667, 0.8333, 0.3765], ["Si", 0.5, 1.0, 0.3765], ["Si", 0.6667, 0.3333, 0.3765], ["Si", 0.8333, 0.6667, 0.3765], ["Si", 0.8333, 0.1667, 0.3765], ["C", 0.1667, 0.6667, 0.3628], ["C", 0.3333, 0.0, 0.3628], ["C", 0.1667, 0.1667, 0.3628], ["C", 0.3333, 0.5, 0.3628], ["C", 0.5, 0.8333, 0.3628], ["C", 0.5, 0.3333, 0.3628], ["C", 0.6667, 0.6667, 0.3628], ["C", 0.8333, 0.0, 0.3628], ["C", 0.6667, 0.1667, 0.3628], ["C", 0.8333, 0.5, 0.3628], ["C", 0.0, 0.8333, 0.3628], ["C", 0.0, 0.3333, 0.3628], ["H", 0.1667, 0.6667, 0.3396], ["H", 0.3333, 0.0, 0.3396], ["H", 0.1667, 0.1667, 0.3396], ["H", 0.3333, 0.5, 0.3396], ["H", 0.5, 0.8333, 0.3396], ["H", 0.5, 0.3333, 0.3396], ["H", 0.6667, 0.6667, 0.3396], ["H", 0.8333, 0.0, 0.3396], ["H", 0.6667, 0.1667, 0.3396], ["H", 0.8333, 0.5, 0.3396], ["H", 0.0, 0.8333, 0.3396], ["H", 0.0, 0.3333, 0.3396], ["Si", 0.0001, 0.5034, 0.9997], ["Si", 0.1597, 0.8354, 0.9982], ["Si", 0.9965, 0.002, 0.0035], ["Si", 0.1638, 0.3342, 0.0018], ["Si", 0.3292, 0.6668, 0.9987], ["Si", 0.3236, 0.1624, 0.9986], ["Si", 0.4996, 0.502, 0.0004], ["Si", 0.6639, 0.832, 0.0022], ["Si", 0.4999, 0.0003, 0.998], ["Si", 0.6624, 0.3351, 0.9978], ["Si", 0.8299, 0.6689, 0.0023], ["Si", 0.8347, 0.1695, 0.0001], ["C", 0.1648, 0.6705, 0.0129], ["C", 0.3313, 0.999, 0.0119], ["C", 0.1646, 0.1683, 0.0153], ["C", 0.332, 0.5015, 0.013], ["C", 0.4963, 0.8331, 0.013], ["C", 0.4947, 0.3313, 0.0121], ["C", 0.6639, 0.6658, 0.0158], ["C", 0.8289, 0.0014, 0.0149], ["C", 0.6662, 0.1692, 0.0118], ["C", 0.831, 0.5003, 0.0127], ["C", 0.997, 0.8346, 0.0146], ["C", 0.9981, 0.3367, 0.0143], ["Si", 0.1667, 0.6678, 0.0542], ["Si", 0.333, 0.9995, 0.0537], ["Si", 0.1671, 0.1673, 0.0554], ["Si", 0.3333, 0.5005, 0.0545], ["Si", 0.4987, 0.8333, 0.0544], ["Si", 0.4989, 0.3326, 0.054], ["Si", 0.6661, 0.6663, 0.0557], ["Si", 0.8324, 0.0005, 0.0554], ["Si", 0.6665, 0.1673, 0.0539], ["Si", 0.8327, 0.4994, 0.0544], ["Si", 1.0, 0.8334, 0.0553], ["Si", 0.9995, 0.3341, 0.055], ["C", 0.1667, 0.5, 0.0682], ["C", 0.3333, 0.8333, 0.0682], ["C", 0.1667, 1.0, 0.0682], ["C", 0.3333, 0.3333, 0.0682], ["C", 0.5, 0.6667, 0.0682], ["C", 0.5, 0.1667, 0.0682], ["C", 0.6667, 0.5, 0.0682], ["C", 0.8333, 0.8333, 0.0682], ["C", 0.6667, 1.0, 0.0682], ["C", 0.8333, 0.3333, 0.0682], ["C", 0.0, 0.6667, 0.0682], ["C", 0.0, 0.1667, 0.0682], ["Si", 0.1667, 0.5, 0.1094], ["Si", 0.3333, 0.8333, 0.1094], ["Si", 0.1667, 1.0, 0.1094], ["Si", 0.3333, 0.3333, 0.1094], ["Si", 0.5, 0.6667, 0.1094], ["Si", 0.5, 0.1667, 0.1094], ["Si", 0.6667, 0.5, 0.1094], ["Si", 0.8333, 0.8333, 0.1094], ["Si", 0.6667, 1.0, 0.1094], ["Si", 0.8333, 0.3333, 0.1094], ["Si", 0.0, 0.6667, 0.1094], ["Si", 0.0, 0.1667, 0.1094], ["C", 0.1667, 0.6667, 0.1231], ["C", 0.3333, 0.0, 0.1231], ["C", 0.1667, 0.1667, 0.1231], ["C", 0.3333, 0.5, 0.1231], ["C", 0.5, 0.8333, 0.1231], ["C", 0.5, 0.3333, 0.1231], ["C", 0.6667, 0.6667, 0.1231], ["C", 0.8333, 0.0, 0.1231], ["C", 0.6667, 0.1667, 0.1231], ["C", 0.8333, 0.5, 0.1231], ["C", 0.0, 0.8333, 0.1231], ["C", 0.0, 0.3333, 0.1231], ["Si", 0.1667, 0.6667, 0.1641], ["Si", 0.3333, 0.0, 0.1641], ["Si", 0.1667, 0.1667, 0.1641], ["Si", 0.3333, 0.5, 0.1641], ["Si", 0.5, 0.8333, 0.1641], ["Si", 0.5, 0.3333, 0.1641], ["Si", 0.6667, 0.6667, 0.1641], ["Si", 0.8333, 0.0, 0.1641], ["Si", 0.6667, 0.1667, 0.1641], ["Si", 0.8333, 0.5, 0.1641], ["Si", 0.0, 0.8333, 0.1641], ["Si", 0.0, 0.3333, 0.1641], ["C", 1.0, 0.5, 0.1776], ["C", 0.1667, 0.8333, 0.1776], ["C", 0.0, 0.0, 0.1776], ["C", 0.1667, 0.3333, 0.1776], ["C", 0.3333, 0.6667, 0.1776], ["C", 0.3333, 0.1667, 0.1776], ["C", 0.5, 0.5, 0.1776], ["C", 0.6667, 0.8333, 0.1776], ["C", 0.5, 1.0, 0.1776], ["C", 0.6667, 0.3333, 0.1776], ["C", 0.8333, 0.6667, 0.1776], ["C", 0.8333, 0.1667, 0.1776], ["Si", 1.0, 0.5, 0.2188], ["Si", 0.1667, 0.8333, 0.2188], ["Si", 0.0, 0.0, 0.2188], ["Si", 0.1667, 0.3333, 0.2188], ["Si", 0.3333, 0.6667, 0.2188], ["Si", 0.3333, 0.1667, 0.2188], ["Si", 0.5, 0.5, 0.2188], ["Si", 0.6667, 0.8333, 0.2188], ["Si", 0.5, 1.0, 0.2188], ["Si", 0.6667, 0.3333, 0.2188], ["Si", 0.8333, 0.6667, 0.2188], ["Si", 0.8333, 0.1667, 0.2188], ["C", 0.1667, 0.6667, 0.2325], ["C", 0.3333, 0.0, 0.2325], ["C", 0.1667, 0.1667, 0.2325], ["C", 0.3333, 0.5, 0.2325], ["C", 0.5, 0.8333, 0.2325], ["C", 0.5, 0.3333, 0.2325], ["C", 0.6667, 0.6667, 0.2325], ["C", 0.8333, 0.0, 0.2325], ["C", 0.6667, 0.1667, 0.2325], ["C", 0.8333, 0.5, 0.2325], ["C", 0.0, 0.8333, 0.2325], ["C", 0.0, 0.3333, 0.2325], ["H", 0.1667, 0.6667, 0.2557], ["H", 0.3333, 0.0, 0.2557], ["H", 0.1667, 0.1667, 0.2557], ["H", 0.3333, 0.5, 0.2557], ["H", 0.5, 0.8333, 0.2557], ["H", 0.5, 0.3333, 0.2557], ["H", 0.6667, 0.6667, 0.2557], ["H", 0.8333, 0.0, 0.2557], ["H", 0.6667, 0.1667, 0.2557], ["H", 0.8333, 0.5, 0.2557], ["H", 0.0, 0.8333, 0.2557], ["H", 0.0, 0.3333, 0.2557], ["O", 0.0743, 0.6449, 0.7732], ["O", 0.67, 0.0347, 0.8354], ["Si", 0.9432, 0.5661, 0.7967], ["O", 0.8153, 0.6747, 0.9662], ["O", 0.2595, 0.095, 0.746], ["Si", 0.3884, 0.2632, 0.8913], ["O", 0.526, 0.5279, 0.965], ["Si", 0.0854, 0.9559, 0.7467], ["O", 0.1427, 0.4046, 0.7917], ["O", 0.2838, 0.1063, 0.9071], ["O", 0.7948, 0.4593, 0.7797], ["O", 0.9716, 0.9855, 0.7302], ["O", 0.2863, 0.2152, 0.7982], ["O", 0.0033, 0.5171, 0.6331], ["Si", 0.6768, 0.3723, 0.6912], ["O", 0.0107, 0.5144, 0.9638], ["O", 0.6862, 0.8549, 0.6316], ["O", 0.3603, 0.8497, 0.7332], ["O", 0.0238, 0.3469, 0.6771], ["O", 0.8687, 0.051, 0.6844], ["Ti", 0.155, 0.3826, 0.753], ["O", 0.4001, 0.0356, 0.8136], ["Ti", 0.1617, 0.5607, 0.9366], ["O", 0.1257, 0.6829, 0.9173], ["O", 0.6799, 0.2167, 0.9164], ["O", 0.7215, 0.9885, 0.7302], ["Si", 0.4573, 0.7838, 0.8767], ["O", 0.0092, 0.5611, 0.7128], ["Si", 0.6792, 0.3315, 0.7587], ["Si", 0.2363, 0.4565, 0.8836], ["O", 0.5359, 0.3506, 0.9104], ["Ti", 0.7748, 0.8691, 0.8973], ["O", 0.8621, 0.1705, 0.9643], ["O", 0.6879, 0.6909, 0.9185], ["O", 0.3026, 0.0066, 0.6797], ["Si", 0.8912, 0.0749, 0.7208], ["O", 0.9258, 0.6898, 0.814], ["O", 0.1809, 0.1858, 0.6756], ["O", 0.8507, 0.8968, 0.8153], ["O", 0.3987, 0.7949, 0.845], ["O", 0.9974, 0.0215, 0.9681], ["Ti", 0.4978, 0.938, 0.8179], ["Ti", 0.1497, 0.0276, 0.9345], ["O", 0.0049, 0.8178, 0.6731], ["O", 0.5155, 0.0012, 0.9627], ["O", 0.5203, 0.3087, 0.7666], ["Ti", 0.0307, 0.5174, 0.6748], ["O", 0.4921, 0.4773, 0.6299], ["Si", 0.0073, 0.1692, 0.9522], ["Si", 0.6776, 0.1929, 0.6431], ["O", 0.666, 0.8126, 0.9671], ["O", 0.9028, 0.9981, 0.8716], ["Si", 0.3621, 0.6497, 0.6658], ["O", 0.0129, 0.026, 0.6319], ["Si", 0.9802, 0.8608, 0.8117], ["Ti", 0.0394, 0.2018, 0.6588], ["O", 0.1125, 0.9589, 0.834], ["Ti", 0.1524, 0.6777, 0.7371], ["O", 0.5258, 0.8961, 0.7815], ["Ti", 0.8403, 0.0326, 0.8377], ["Ti", 0.1601, 0.9815, 0.6559], ["Si", 0.0668, 0.3883, 0.823], ["O", 0.1187, 0.4187, 0.9098], ["Ti", 0.5995, 0.0282, 0.9261], ["O", 0.5148, 0.1126, 0.7246], ["O", 0.5211, 0.3541, 0.6825], ["O", 0.5382, 0.0406, 0.6317], ["O", 0.1265, 0.8365, 0.9632], ["O", 0.9862, 0.8494, 0.9175], ["O", 0.6194, 0.8047, 0.8733], ["O", 0.3582, 0.5005, 0.6749], ["O", 0.6947, 0.2382, 0.677], ["O", 0.0452, 0.9146, 0.7795], ["Si", 0.3511, 0.2497, 0.7657], ["O", 0.2286, 0.5565, 0.7387], ["O", 0.6838, 0.1842, 0.7662], ["O", 0.1421, 0.3198, 0.9662], ["O", 0.2893, 0.1413, 0.9641], ["O", 0.3265, 0.1765, 0.6315], ["O", 0.6574, 0.3421, 0.9626], ["O", 0.9884, 0.2345, 0.7344], ["O", 0.1788, 0.866, 0.6294], ["O", 0.3497, 0.627, 0.8915], ["O", 0.4045, 0.2204, 0.8584], ["O", 0.5082, 0.7896, 0.679], ["O", 0.4693, 0.9073, 0.8996], ["O", 0.8203, 0.1808, 0.6311], ["Si", 0.8473, 0.6852, 0.6649], ["Ti", 0.2963, 0.1088, 0.828], ["O", 0.3075, 0.3539, 0.7492], ["O", 0.9803, 0.4776, 0.8209], ["O", 0.1754, 0.4446, 0.8511], ["O", 0.3583, 0.6694, 0.6308], ["O", 0.7307, 0.7225, 0.6796], ["Ti", 0.3812, 0.3548, 0.6593], ["Si", 0.6752, 0.3599, 0.9268], ["Si", 0.6665, 0.6735, 0.9522], ["O", 0.222, 0.6533, 0.6778], ["O", 0.3149, 0.3636, 0.8888], ["O", 0.713, 0.389, 0.7252], ["O", 0.9645, 0.2162, 0.828], ["O", 0.1651, 0.3279, 0.6301], ["O", 0.1203, 0.8471, 0.7291], ["Ti", 0.6962, 0.865, 0.6704], ["O", 0.0627, 0.1382, 0.9224], ["O", 0.3136, 0.6522, 0.9633], ["O", 0.8131, 0.5235, 0.6762], ["Ti", 0.9735, 0.6905, 0.9336], ["Ti", 0.5764, 0.0044, 0.7481], ["Ti", 0.331, 0.9913, 0.7178], ["O", 0.6708, 0.3267, 0.628], ["O", 0.828, 0.6724, 0.6302], ["O", 0.7407, 0.9836, 0.9204], ["O", 0.8198, 0.5142, 0.9208]]}, "structure_after_r2scan": {"lattice_angstrom": [[9.228, 5.328, 0.0], [-9.228, 5.328, 0.0], [0.0, 0.0, 46.037]], "sites_fractional": [["Si", 0.0026, 0.5027, 0.5977], ["Si", 0.1707, 0.8368, 0.5944], ["Si", 0.0043, 0.0033, 0.5956], ["Si", 0.1684, 0.3318, 0.5945], ["Si", 0.3376, 0.6657, 0.5963], ["Si", 0.3355, 0.168, 0.5956], ["Si", 0.5003, 0.4957, 0.595], ["Si", 0.6709, 0.8352, 0.596], ["Si", 0.5055, 0.0044, 0.5954], ["Si", 0.6693, 0.3348, 0.5927], ["Si", 0.8344, 0.6662, 0.5952], ["Si", 0.8347, 0.1687, 0.5941], ["C", 0.1703, 0.6676, 0.583], ["C", 0.3383, 0.0027, 0.5818], ["C", 0.1693, 0.1667, 0.5809], ["C", 0.335, 0.4997, 0.5818], ["C", 0.5031, 0.835, 0.583], ["C", 0.5015, 0.3322, 0.5808], ["C", 0.6671, 0.6668, 0.5825], ["C", 0.8363, 0.0018, 0.5822], ["C", 0.6695, 0.1675, 0.58], ["C", 0.8373, 0.5022, 0.5817], ["C", 0.0009, 0.8344, 0.582], ["C", 0.0021, 0.3357, 0.5824], ["Si", 0.167, 0.6663, 0.5413], ["Si", 0.3347, 0.0009, 0.5407], ["Si", 0.1671, 0.1664, 0.5405], ["Si", 0.3334, 0.4998, 0.5408], ["Si", 0.5004, 0.8336, 0.5412], ["Si", 0.4996, 0.3327, 0.5403], ["Si", 0.6664, 0.6666, 0.541], ["Si", 0.8339, 0.0002, 0.5408], ["Si", 0.6669, 0.1664, 0.5399], ["Si", 0.8346, 0.5006, 0.5407], ["Si", 0.9999, 0.8336, 0.5408], ["Si", 0.0002, 0.3341, 0.5409], ["C", 0.1667, 0.5, 0.527], ["C", 0.3333, 0.8333, 0.527], ["C", 0.1667, 1.0, 0.527], ["C", 0.3333, 0.3333, 0.527], ["C", 0.5, 0.6667, 0.527], ["C", 0.5, 0.1667, 0.527], ["C", 0.6667, 0.5, 0.527], ["C", 0.8333, 0.8333, 0.527], ["C", 0.6667, 1.0, 0.527], ["C", 0.8333, 0.3333, 0.527], ["C", 0.0, 0.6667, 0.527], ["C", 0.0, 0.1667, 0.527], ["Si", 0.1667, 0.5, 0.4859], ["Si", 0.3333, 0.8333, 0.4859], ["Si", 0.1667, 1.0, 0.4859], ["Si", 0.3333, 0.3333, 0.4859], ["Si", 0.5, 0.6667, 0.4859], ["Si", 0.5, 0.1667, 0.4859], ["Si", 0.6667, 0.5, 0.4859], ["Si", 0.8333, 0.8333, 0.4859], ["Si", 0.6667, 1.0, 0.4859], ["Si", 0.8333, 0.3333, 0.4859], ["Si", 0.0, 0.6667, 0.4859], ["Si", 0.0, 0.1667, 0.4859], ["C", 0.1667, 0.6667, 0.4722], ["C", 0.3333, 0.0, 0.4722], ["C", 0.1667, 0.1667, 0.4722], ["C", 0.3333, 0.5, 0.4722], ["C", 0.5, 0.8333, 0.4722], ["C", 0.5, 0.3333, 0.4722], ["C", 0.6667, 0.6667, 0.4722], ["C", 0.8333, 0.0, 0.4722], ["C", 0.6667, 0.1667, 0.4722], ["C", 0.8333, 0.5, 0.4722], ["C", 0.0, 0.8333, 0.4722], ["C", 0.0, 0.3333, 0.4722], ["Si", 0.1667, 0.6667, 0.4312], ["Si", 0.3333, 0.0, 0.4312], ["Si", 0.1667, 0.1667, 0.4312], ["Si", 0.3333, 0.5, 0.4312], ["Si", 0.5, 0.8333, 0.4312], ["Si", 0.5, 0.3333, 0.4312], ["Si", 0.6667, 0.6667, 0.4312], ["Si", 0.8333, 0.0, 0.4312], ["Si", 0.6667, 0.1667, 0.4312], ["Si", 0.8333, 0.5, 0.4312], ["Si", 0.0, 0.8333, 0.4312], ["Si", 0.0, 0.3333, 0.4312], ["C", 1.0, 0.5, 0.4176], ["C", 0.1667, 0.8333, 0.4176], ["C", 0.0, 0.0, 0.4176], ["C", 0.1667, 0.3333, 0.4176], ["C", 0.3333, 0.6667, 0.4176], ["C", 0.3333, 0.1667, 0.4176], ["C", 0.5, 0.5, 0.4176], ["C", 0.6667, 0.8333, 0.4176], ["C", 0.5, 1.0, 0.4176], ["C", 0.6667, 0.3333, 0.4176], ["C", 0.8333, 0.6667, 0.4176], ["C", 0.8333, 0.1667, 0.4176], ["Si", 1.0, 0.5, 0.3765], ["Si", 0.1667, 0.8333, 0.3765], ["Si", 0.0, 0.0, 0.3765], ["Si", 0.1667, 0.3333, 0.3765], ["Si", 0.3333, 0.6667, 0.3765], ["Si", 0.3333, 0.1667, 0.3765], ["Si", 0.5, 0.5, 0.3765], ["Si", 0.6667, 0.8333, 0.3765], ["Si", 0.5, 1.0, 0.3765], ["Si", 0.6667, 0.3333, 0.3765], ["Si", 0.8333, 0.6667, 0.3765], ["Si", 0.8333, 0.1667, 0.3765], ["C", 0.1667, 0.6667, 0.3628], ["C", 0.3333, 0.0, 0.3628], ["C", 0.1667, 0.1667, 0.3628], ["C", 0.3333, 0.5, 0.3628], ["C", 0.5, 0.8333, 0.3628], ["C", 0.5, 0.3333, 0.3628], ["C", 0.6667, 0.6667, 0.3628], ["C", 0.8333, 0.0, 0.3628], ["C", 0.6667, 0.1667, 0.3628], ["C", 0.8333, 0.5, 0.3628], ["C", 0.0, 0.8333, 0.3628], ["C", 0.0, 0.3333, 0.3628], ["H", 0.1667, 0.6667, 0.3396], ["H", 0.3333, 0.0, 0.3396], ["H", 0.1667, 0.1667, 0.3396], ["H", 0.3333, 0.5, 0.3396], ["H", 0.5, 0.8333, 0.3396], ["H", 0.5, 0.3333, 0.3396], ["H", 0.6667, 0.6667, 0.3396], ["H", 0.8333, 0.0, 0.3396], ["H", 0.6667, 0.1667, 0.3396], ["H", 0.8333, 0.5, 0.3396], ["H", 0.0, 0.8333, 0.3396], ["H", 0.0, 0.3333, 0.3396], ["Si", 0.9983, 0.5006, 0.9999], ["Si", 0.1614, 0.8332, 0.9988], ["Si", 0.995, 0.9979, 0.003], ["Si", 0.156, 0.3257, 0.9991], ["Si", 0.3286, 0.663, 0.999], ["Si", 0.3267, 0.1621, 0.9993], ["Si", 0.5002, 0.5012, 0.9992], ["Si", 0.664, 0.831, 0.0019], ["Si", 0.5014, 0.9984, 0.9987], ["Si", 0.6629, 0.3321, 0.9983], ["Si", 0.8298, 0.6669, 0.0021], ["Si", 0.8316, 0.165, 0.0011], ["C", 0.1647, 0.6674, 0.0131], ["C", 0.3325, 0.9975, 0.0123], ["C", 0.1634, 0.1656, 0.0143], ["C", 0.3286, 0.4949, 0.0117], ["C", 0.496, 0.8299, 0.0131], ["C", 0.4963, 0.3317, 0.012], ["C", 0.6635, 0.6648, 0.0152], ["C", 0.8286, 0.9982, 0.0152], ["C", 0.6653, 0.1672, 0.0128], ["C", 0.8304, 0.4987, 0.0128], ["C", 0.9971, 0.8321, 0.0145], ["C", 0.9965, 0.3337, 0.0139], ["Si", 0.1666, 0.6673, 0.0543], ["Si", 0.3333, 0.9991, 0.0539], ["Si", 0.1666, 0.1673, 0.0549], ["Si", 0.3322, 0.4984, 0.0539], ["Si", 0.4987, 0.8325, 0.0544], ["Si", 0.4992, 0.333, 0.0539], ["Si", 0.666, 0.6662, 0.0554], ["Si", 0.8323, 0.9996, 0.0555], ["Si", 0.6664, 0.167, 0.0543], ["Si", 0.8327, 0.4993, 0.0544], ["Si", 0.9998, 0.8331, 0.0552], ["Si", 0.9995, 0.3336, 0.0547], ["C", 0.1667, 0.5, 0.0682], ["C", 0.3333, 0.8333, 0.0682], ["C", 0.1667, 1.0, 0.0682], ["C", 0.3333, 0.3333, 0.0682], ["C", 0.5, 0.6667, 0.0682], ["C", 0.5, 0.1667, 0.0682], ["C", 0.6667, 0.5, 0.0682], ["C", 0.8333, 0.8333, 0.0682], ["C", 0.6667, 1.0, 0.0682], ["C", 0.8333, 0.3333, 0.0682], ["C", 0.0, 0.6667, 0.0682], ["C", 0.0, 0.1667, 0.0682], ["Si", 0.1667, 0.5, 0.1094], ["Si", 0.3333, 0.8333, 0.1094], ["Si", 0.1667, 1.0, 0.1094], ["Si", 0.3333, 0.3333, 0.1094], ["Si", 0.5, 0.6667, 0.1094], ["Si", 0.5, 0.1667, 0.1094], ["Si", 0.6667, 0.5, 0.1094], ["Si", 0.8333, 0.8333, 0.1094], ["Si", 0.6667, 1.0, 0.1094], ["Si", 0.8333, 0.3333, 0.1094], ["Si", 0.0, 0.6667, 0.1094], ["Si", 0.0, 0.1667, 0.1094], ["C", 0.1667, 0.6667, 0.1231], ["C", 0.3333, 0.0, 0.1231], ["C", 0.1667, 0.1667, 0.1231], ["C", 0.3333, 0.5, 0.1231], ["C", 0.5, 0.8333, 0.1231], ["C", 0.5, 0.3333, 0.1231], ["C", 0.6667, 0.6667, 0.1231], ["C", 0.8333, 0.0, 0.1231], ["C", 0.6667, 0.1667, 0.1231], ["C", 0.8333, 0.5, 0.1231], ["C", 0.0, 0.8333, 0.1231], ["C", 0.0, 0.3333, 0.1231], ["Si", 0.1667, 0.6667, 0.1641], ["Si", 0.3333, 0.0, 0.1641], ["Si", 0.1667, 0.1667, 0.1641], ["Si", 0.3333, 0.5, 0.1641], ["Si", 0.5, 0.8333, 0.1641], ["Si", 0.5, 0.3333, 0.1641], ["Si", 0.6667, 0.6667, 0.1641], ["Si", 0.8333, 0.0, 0.1641], ["Si", 0.6667, 0.1667, 0.1641], ["Si", 0.8333, 0.5, 0.1641], ["Si", 0.0, 0.8333, 0.1641], ["Si", 0.0, 0.3333, 0.1641], ["C", 1.0, 0.5, 0.1776], ["C", 0.1667, 0.8333, 0.1776], ["C", 0.0, 0.0, 0.1776], ["C", 0.1667, 0.3333, 0.1776], ["C", 0.3333, 0.6667, 0.1776], ["C", 0.3333, 0.1667, 0.1776], ["C", 0.5, 0.5, 0.1776], ["C", 0.6667, 0.8333, 0.1776], ["C", 0.5, 1.0, 0.1776], ["C", 0.6667, 0.3333, 0.1776], ["C", 0.8333, 0.6667, 0.1776], ["C", 0.8333, 0.1667, 0.1776], ["Si", 1.0, 0.5, 0.2188], ["Si", 0.1667, 0.8333, 0.2188], ["Si", 0.0, 0.0, 0.2188], ["Si", 0.1667, 0.3333, 0.2188], ["Si", 0.3333, 0.6667, 0.2188], ["Si", 0.3333, 0.1667, 0.2188], ["Si", 0.5, 0.5, 0.2188], ["Si", 0.6667, 0.8333, 0.2188], ["Si", 0.5, 1.0, 0.2188], ["Si", 0.6667, 0.3333, 0.2188], ["Si", 0.8333, 0.6667, 0.2188], ["Si", 0.8333, 0.1667, 0.2188], ["C", 0.1667, 0.6667, 0.2325], ["C", 0.3333, 0.0, 0.2325], ["C", 0.1667, 0.1667, 0.2325], ["C", 0.3333, 0.5, 0.2325], ["C", 0.5, 0.8333, 0.2325], ["C", 0.5, 0.3333, 0.2325], ["C", 0.6667, 0.6667, 0.2325], ["C", 0.8333, 0.0, 0.2325], ["C", 0.6667, 0.1667, 0.2325], ["C", 0.8333, 0.5, 0.2325], ["C", 0.0, 0.8333, 0.2325], ["C", 0.0, 0.3333, 0.2325], ["H", 0.1667, 0.6667, 0.2557], ["H", 0.3333, 0.0, 0.2557], ["H", 0.1667, 0.1667, 0.2557], ["H", 0.3333, 0.5, 0.2557], ["H", 0.5, 0.8333, 0.2557], ["H", 0.5, 0.3333, 0.2557], ["H", 0.6667, 0.6667, 0.2557], ["H", 0.8333, 0.0, 0.2557], ["H", 0.6667, 0.1667, 0.2557], ["H", 0.8333, 0.5, 0.2557], ["H", 0.0, 0.8333, 0.2557], ["H", 0.0, 0.3333, 0.2557], ["O", 0.0777, 0.5932, 0.773], ["O", 0.7253, 0.0321, 0.827], ["Si", 0.9477, 0.5137, 0.7968], ["O", 0.8178, 0.6733, 0.9658], ["O", 0.262, 0.0412, 0.7464], ["Si", 0.4028, 0.235, 0.8902], ["O", 0.5319, 0.5327, 0.9638], ["Si", 0.0858, 0.9055, 0.7454], ["O", 0.1536, 0.3595, 0.7921], ["O", 0.303, 0.0828, 0.9079], ["O", 0.798, 0.407, 0.7799], ["O", 0.98, 0.9469, 0.7287], ["O", 0.2854, 0.1627, 0.7982], ["O", 0.0037, 0.5063, 0.6332], ["Si", 0.6779, 0.3567, 0.6915], ["O", 0.007, 0.5114, 0.964], ["O", 0.6871, 0.8468, 0.6319], ["O", 0.3622, 0.8019, 0.7332], ["O", 0.02, 0.3269, 0.6763], ["O", 0.8762, 0.0272, 0.6839], ["Ti", 0.1581, 0.3352, 0.7532], ["O", 0.4421, 0.026, 0.8113], ["Ti", 0.1664, 0.5396, 0.9385], ["O", 0.1305, 0.6636, 0.9189], ["O", 0.7018, 0.2032, 0.9194], ["O", 0.7232, 0.9387, 0.728], ["Si", 0.5384, 0.7932, 0.8779], ["O", 0.0003, 0.5143, 0.714], ["Si", 0.68, 0.2859, 0.7582], ["Si", 0.2932, 0.4623, 0.8806], ["O", 0.5511, 0.3278, 0.9088], ["Ti", 0.8625, 0.8927, 0.901], ["O", 0.8425, 0.1505, 0.9653], ["O", 0.7055, 0.7104, 0.9178], ["O", 0.299, 0.985, 0.6805], ["Si", 0.8956, 0.0342, 0.7202], ["O", 0.93, 0.6388, 0.8137], ["O", 0.1853, 0.1729, 0.6751], ["O", 0.8797, 0.8634, 0.8186], ["O", 0.4681, 0.8216, 0.8493], ["O", 0.9897, 0.006, 0.9675], ["Ti", 0.5424, 0.9301, 0.8162], ["Ti", 0.173, 0.0226, 0.9364], ["O", 0.0024, 0.8073, 0.673], ["O", 0.5272, 0.9996, 0.9636], ["O", 0.52, 0.2578, 0.7668], ["Ti", 0.0253, 0.4952, 0.6746], ["O", 0.4926, 0.4698, 0.63], ["Si", 0.9815, 0.1347, 0.9477], ["Si", 0.6769, 0.1831, 0.6425], ["O", 0.6688, 0.8181, 0.966], ["O", 0.9771, 0.9851, 0.8723], ["Si", 0.358, 0.6363, 0.6661], ["O", 0.0138, 0.0173, 0.6315], ["Si", 0.9964, 0.8121, 0.8112], ["Ti", 0.0421, 0.1856, 0.658], ["O", 0.1416, 0.9002, 0.8309], ["Ti", 0.1523, 0.6271, 0.7364], ["O", 0.5343, 0.8525, 0.7808], ["Ti", 0.8688, 0.9976, 0.8409], ["Ti", 0.162, 0.9711, 0.6564], ["Si", 0.0907, 0.3546, 0.8245], ["O", 0.1862, 0.4474, 0.9075], ["Ti", 0.6552, 0.0284, 0.9337], ["O", 0.5161, 0.0633, 0.7227], ["O", 0.5248, 0.3432, 0.6824], ["O", 0.5357, 0.0331, 0.6312], ["O", 0.1357, 0.8334, 0.9636], ["O", 0.9974, 0.8376, 0.9186], ["O", 0.7121, 0.8529, 0.8711], ["O", 0.3549, 0.4868, 0.6745], ["O", 0.6958, 0.2253, 0.6765], ["O", 0.0359, 0.8569, 0.7776], ["Si", 0.3505, 0.1972, 0.7656], ["O", 0.2284, 0.5051, 0.737], ["O", 0.686, 0.1375, 0.7635], ["O", 0.1148, 0.3022, 0.9636], ["O", 0.3031, 0.1444, 0.9646], ["O", 0.3289, 0.169, 0.6314], ["O", 0.6596, 0.334, 0.963], ["O", 0.9878, 0.1911, 0.7351], ["O", 0.1783, 0.8582, 0.6293], ["O", 0.4385, 0.6207, 0.8841], ["O", 0.4177, 0.1822, 0.8582], ["O", 0.5049, 0.7768, 0.679], ["O", 0.5479, 0.8906, 0.9067], ["O", 0.8189, 0.171, 0.6307], ["Si", 0.8465, 0.6715, 0.6649], ["Ti", 0.3168, 0.0671, 0.8275], ["O", 0.3056, 0.299, 0.7484], ["O", 0.9875, 0.4267, 0.8208], ["O", 0.2148, 0.444, 0.8493], ["O", 0.3521, 0.6604, 0.6314], ["O", 0.7243, 0.7028, 0.679], ["Ti", 0.3844, 0.3443, 0.659], ["Si", 0.6854, 0.3439, 0.9278], ["Si", 0.6738, 0.6787, 0.9511], ["O", 0.2173, 0.6361, 0.6797], ["O", 0.3343, 0.3381, 0.8858], ["O", 0.7067, 0.3546, 0.7255], ["O", 0.0061, 0.1863, 0.8343], ["O", 0.1645, 0.3176, 0.6299], ["O", 0.1199, 0.7973, 0.7275], ["Ti", 0.6937, 0.8487, 0.6707], ["O", 0.0974, 0.1331, 0.9236], ["O", 0.3154, 0.6467, 0.9634], ["O", 0.8157, 0.5119, 0.6775], ["Ti", 0.9813, 0.6722, 0.9353], ["Ti", 0.5768, 0.9544, 0.7466], ["Ti", 0.3328, 0.943, 0.7167], ["O", 0.672, 0.3191, 0.628], ["O", 0.8281, 0.6591, 0.6303], ["O", 0.8401, 0.0335, 0.923], ["O", 0.8263, 0.5021, 0.9214]]}, "definitions": "The barrier for holes is the channel's valence edge less the insulator's, and that for electrons is the insulator's conduction edge less the channel's. By our own rule, the glass's valence edge passes over one filled level for every 20 anions, which in oxides usually puts it 0.2 to 0.7 eV under the highest, and with nitrogen can put it further. Its conduction edge passes over up to as many empty levels that are spread over fewer than ten atoms.", "notes_on_the_results": {"known_limit": "Against 12 measured cases on GaN and SiC, ten of this method's conduction edges were within about 0.8 eV, as often high as low. MgO's was about 3 eV too low, and that of an oxide of Al and Ti 1.5 eV too high. So a change in the barrier for electrons between insulators was no better than predicting none. "}, "run_times": ["r²SCAN and HSE06 on the channel's crystal (8 atoms): 8 s on 16 vCPUs (Intel Xeon).", "melt, quench and vibrations of the glass with PET-MAD, 6 runs (108 atoms): 1,523 to 1,794 s each on 4 vCPUs (AMD EPYC).", "r²SCAN relaxation of the glass in the DFT code, 6 runs (108 atoms): 120 to 545 s each on 16 vCPUs (AMD EPYC, Intel Xeon).", "levels of the glass in the DFT code, once with HSE06 and twice with dielectric-dependent PBE0, 6 runs (108 atoms): 301 to 599 s each on 16 vCPUs (AMD EPYC, Intel Xeon).", "melt and quench of the insulator on the channel with PET-MAD, 10 runs (282 atoms): 758 to 1,489 s each on 16 vCPUs (AMD EPYC, Intel Xeon).", "r²SCAN relaxation of the stack in the DFT code, 10 runs (378 atoms): 157 to 323 s each on 16 vCPUs (AMD EPYC, Intel Xeon)."]}